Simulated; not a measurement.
{"formula": "BaGaF5", "space_group": "P2_12_12_1", "property": "Seebeck coefficient against doping and temperature", "of": {"carriers": "electrons"}, "method": {"name": "Boltzmann equation at a constant relaxation time, on r²SCAN's bands with spin–orbit coupling", "program": "The DFT code and BoltzTraP2 26.3.1", "known_error": "In our only tests with gaps over 1 eV in r²SCAN, on three oxides and TiCoSb, whose gaps reach 2.2 eV, it fell short of all 14 measured coefficients, typically by a third. Our checks add no k-points between the lines that a note describes, so a value can occasionally be off by several times what they show, above all where many bands cross near an edge, as in a supercell."}, "notes": ["Each mass is that of one parabolic band with as many electrons and the same conductivity or Seebeck coefficient.", "The values without an axis are for grains of all orientations side by side.", "While one sign of carrier conducts, the coefficient depends on how the relaxation time changes with energy, and not on its length. The second set of values has scattering in proportion to the density of states, which in doped crystals missed measurements by more, nearly always falling short, and sometimes had the wrong sign.", "The highest power factor is sought among the dopings of 10¹⁷ to 10²¹ per cm³ that give the coefficient the carriers' own sign, and leave the Fermi level within 0.5 eV of the gap.", "Doping only moves the Fermi level in the static crystal's bands, which is crude at 10²¹ per cm³. Phonon drag and polarons are left out, and whether the crystal can be so doped or so heated isn't calculated.", "The remaining notes are on the crystal's structure and ground state.", "The gap of a halide in r²SCAN is typically 25 to 35% too narrow, by our tests."], "caution": "Some of these results are doubtful; see the notes after them.", "structure": {"cell": {"a": 4.93, "b": 5.679, "c": 13.933}, "sites": [["Ba", "4a", 0.2243, 0.1561, 0.1586], ["Ga", "4a", 0.1802, 0.1428, 0.4152], ["F", "4a", 0.0158, 0.8619, 0.002], ["F", "4a", 0.0356, 0.8945, 0.4846], ["F", "4a", 0.1189, 0.648, 0.1701], ["F", "4a", 0.1612, 0.0731, 0.8295], ["F", "4a", 0.1905, 0.6018, 0.8447]], "relaxed_in": "r²SCAN", "starting_structure": "a measured one from the Crystallography Open Database"}, "values": {"net_doping_per_cm3": [1e+18, 1e+19, 1e+20, 1e+21], "seebeck_coefficient_microvolt_per_K": {"300 K": [-423, -231, -79, null], "600 K": [-514, -318, -140, null], "900 K": [-568, -371, -184, null]}, "seebeck_coefficient_with_scattering_by_density_of_states_microvolt_per_K": {"300 K": [-378, -189, -51, null], "600 K": [-466, -271, -100, null], "900 K": [-517, -320, -137, null]}, "seebeck_coefficient_by_axis_microvolt_per_K": {"a": {"300 K": [-424, -232, -79, null], "600 K": [-515, -319, -141, null], "900 K": [-570, -373, -186, null]}, "b": {"300 K": [-423, -231, -78, null], "600 K": [-514, -318, -139, null], "900 K": [-567, -370, -183, null]}, "c": {"300 K": [-423, -231, -79, null], "600 K": [-514, -318, -140, null], "900 K": [-566, -369, -182, null]}}, "conductivity_over_relaxation_time_1e18_per_ohm_m_s": {"300 K": [0.048, 0.47, 4.6, null], "600 K": [0.046, 0.46, 4.5, null], "900 K": [0.044, 0.44, 4.3, null]}, "conductivity_over_relaxation_time_by_axis_1e18_per_ohm_m_s": {"a": {"300 K": [0.05, 0.5, 4.8, null], "600 K": [0.049, 0.49, 4.7, null], "900 K": [0.047, 0.47, 4.6, null]}, "b": {"300 K": [0.046, 0.46, 4.4, null], "600 K": [0.044, 0.44, 4.3, null], "900 K": [0.043, 0.42, 4.1, null]}, "c": {"300 K": [0.047, 0.46, 4.4, null], "600 K": [0.045, 0.45, 4.4, null], "900 K": [0.043, 0.43, 4.2, null]}}, "fermi_level_above_the_conduction_band_bottom_eV": {"300 K": [-0.06, 0.0, 0.13, null], "600 K": [-0.18, -0.06, 0.11, null], "900 K": [-0.32, -0.14, 0.08, null]}, "conductivity_mass_in_electron_masses": {"300 K": [0.59, 0.6, 0.62, null], "600 K": [0.61, 0.61, 0.63, null], "900 K": [0.63, 0.64, 0.65, null]}, "seebeck_mass_in_electron_masses": {"300 K": [0.58, 0.58, 0.59, null], "600 K": [0.59, 0.59, 0.6, null], "900 K": [0.59, 0.59, 0.6, null]}, "highest_power_factor_over_relaxation_time_1e10_W_per_m_K2_s": {"300 K": 3.1, "600 K": 8.7, "900 K": 15}, "doping_at_that_power_factor_per_cm3": {"300 K": 4e+19, "600 K": 1e+20, "900 K": 2e+20}, "seebeck_coefficient_at_that_power_factor_microvolt_per_K": {"300 K": -130, "600 K": -132, "900 K": -140}, "gap_of_these_bands_eV": 7.1}, "ground_state": {"method": "r²SCAN", "program": "dft", "energy_above_hull_meV_per_atom": 0, "magnetic_order": "none"}, "notes_on_the_results": {"notes": ["The bands have a gap of 7.10 eV, against a gap of 7.11 eV without spin–orbit coupling.", "The sums count the calculated bands' states within 1.2 eV of the band edges, with BoltzTraP2's limit on the Fermi function's argument (fd._FD_XMAX) set to 60. For the second set, our script finds the mean squared velocity at each energy in bins of 0.005 meV, on up to eight randomly shifted k-meshes.", "BoltzTraP2 interpolated the bands from 342 k-points that symmetry leaves distinct, and misses further points near the edges by about 1 meV. The crystal's lattice planes lie up to 13.9 Å apart, so each k-point near a band edge was put on a line of 16 across the zone, at right angles to those planes. As a check, the sums were repeated with lines of half as many, and with a Fourier series that is smoother from one line to the next, each time with other random shifts. That changes the given tables of Seebeck coefficients and conductivities by 3% or less, with a coefficient's size taken as at least 86 μV/K and at most 500.", "A null Seebeck coefficient at one doping is where the Fermi level would lie over 0.5 eV beyond the gap, which wasn't calculated.", "The remaining notes are on the crystal's structure and ground state.", "Learned potentials relaxed some other structures of this formula and put them higher, and DFT didn't calculate them, so one may still be lower."]}, "run_times": {"this_property": ["r²SCAN+SOC single point with band energies, 3 runs (28 atoms, 24 k-points): from 46 s (bands at 27 k-points) to 59 s (bands at 47 k-points) on 16 vCPUs (AMD EPYC), summing to 2.7 min.", "r²SCAN+SOC single point with band energies, 2 runs (28 atoms, 24 k-points): 4.3 min (bands at 132 k-points) and 5.8 min (bands at 133 k-points) on 16 vCPUs (Intel Xeon).", "BoltzTraP2, band interpolation and Boltzmann transport, 3 runs (28 atoms, 72 bands): from 76 s (185 irreducible k-points) to 1.7 min (342 irreducible k-points) on 4 vCPUs (AMD EPYC), summing to 4.5 min.", "Together these used 3.7 vCPU-hours."]}}